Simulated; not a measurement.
{"formula": "La2FeCo", "space_group": "R3m", "property": "orbital make-up of the electronic states", "method": {"name": "r²SCAN+rVV10, with Löwdin's projections of the states", "program": "our DFT code", "known_error": "In our tests on 61 crystals, our DFT code and VASP agreed within 0.05 eV on a centre and 1 point on a share nine times in ten, but another choice of orbitals often changes a share by 10 to 60% of itself, and typically moves a centre by 0.1 eV, or by 0.3 for an early metal's d and 0.7 for a metal's p."}, "notes": ["Our DFT code projects the states on free atoms' orbitals, made orthogonal by Löwdin's method, and our own script averages over energy, so counts and shares are approximate.", "A shell's centre is the mean energy of the middle 80% of its filled states, over all its element's atoms, and its marks are the means around their 10% and 90% points. Its count includes its share of the bonds, so a formally empty shell has one too.", "Energies are from the Fermi level, and states are counted down to −12 eV, or −17 for La 5d. A shell may have gaps between its marks, so its centre is a mean and needn't be a level. Weight in a distant band can pull a mark far out, and the centre too.", "Densities of states are of both spins, and are converged to about 5%, except beside narrow peaks and in dips. Those at the Fermi level are averaged over about 0.1 eV, so beside a steep edge they take in its tail.", "The rest of the states lies in shells that aren't named, such as most elements' outer s, or in no orbital, as between the atoms. Most metals' empty p shells aren't projected on, so their neighbours' counts and shares take in part of that weight.", "The d shell of La is wide enough to take in part of the neighbours' states, so its weight in the filled states and at the Fermi level can be too high.", "The f shell of La is empty in the free atom, so its count is mixed in from other states, and its weight in the filled states and at the Fermi level depends much on the projection.", "The remaining notes are on the crystal's structure and ground state.", "r²SCAN puts the magnetic metals Cr, Fe and Co too low in energy beside many of their compounds, so one that has been made can seem unstable, most of all where that element is among its competing phases.", "r²SCAN+rVV10 can give a metal moments that are too large, or that the real one lacks, and can choose the wrong order."], "structure": {"cell": {"a": 4.04, "c": 21.995}, "sites": [["La", "3a", 0, 0, 0], ["La", "3a", 0, 0, 0.1761], ["Fe", "3a", 0, 0, 0.421], ["Co", "3a", 0, 0, 0.7546]], "relaxed_in": "r²SCAN+rVV10", "starting_structure": "a calculated one from the Alexandria database"}, "values": {"filled_shells": {"La 5d": {"electrons_per_atom": 2.3, "centre_eV": -1.62, "lower_mark_eV": -3.6, "upper_mark_eV": -0.3}, "La 4f": {"electrons_per_atom": 0.2, "centre_eV": -1.4, "lower_mark_eV": -3.2, "upper_mark_eV": -0.3}, "Fe 3d": {"electrons_per_atom": 6.7, "centre_eV": -2.38, "lower_mark_eV": -3.7, "upper_mark_eV": -0.7}, "Co 3d": {"electrons_per_atom": 7.8, "centre_eV": -2.01, "lower_mark_eV": -3.5, "upper_mark_eV": -0.9}}, "states_at_the_fermi_level_per_eV_per_atom": 0.65, "mean_states_per_eV_per_atom_in_ranges_from_the_fermi_level": {"−1.5 to 0 eV": 1.27, "−0.3 to 0 eV": 0.75, "0 to 0.3 eV": 0.73, "0 to 1.5 eV": 1.29}, "shares_at_the_fermi_level_percent": {"La 5d": 58, "Fe 3d": 11, "Co 3d": 11, "La 4f": 4, "the rest": 17}, "states_at_the_fermi_level_per_eV_per_atom_of_its_element": {"La 5d": 0.75, "La 4f": 0.054, "Fe 3d": 0.27, "Co 3d": 0.27}}, "ground_state": {"method": "r²SCAN+rVV10", "program": "our DFT code", "energy_above_hull_meV_per_atom": 179, "magnetic_order": "ferromagnetic"}, "notes_on_the_results": {"notes": ["Within 1.5 eV of the Fermi level the density of states, per eV and atom and averaged over about 0.1 eV, is highest (2.33) at −1.40 eV. It stays above half of that from −2.63 to −1.18 eV, which reaches beyond those 1.5 eV. Within 1.5 eV of the Fermi level it is lowest (0.65) at the Fermi level."]}, "run_times": {"this_property": ["Our DFT code, r²SCAN+rVV10 single point with density of states (4 atoms, 10×10×10 k-mesh, 19×19×19 k-mesh for the density of states, spin-polarised): 76 s on 16 vCPUs (AMD EPYC)."]}}